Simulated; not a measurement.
{"what": "The least recoil energy that knocks F off a surface, as in sputtering and in the ion step of plasma atomic layer etching", "surface": "a rearranged form of amorphous InGaZnO₄ with OH, then modified (added HF: 6 in the cell, or 5.2 per nm²)", "kick": "It's given to the F atom, along the outward normal.", "series": "Other records change the material, its ending, the modifier, its coverage, the kicked atoms or the angle.", "method": "Born–Oppenheimer molecular dynamics in plane-wave PAW DFT, with r²SCAN in VASP, a cutoff of 400 eV and no dipole correction. It has Γ alone, Gaussian smearing of 0.08 eV, whose free energy it follows, and the PAW files F, Ga_d, H, In_d, O and Zn.", "search": "The kicked atoms are given one common velocity, and the rest start still, at 0 K. Velocity Verlet moves them on VASP's forces, with no thermostat and a time step that keeps each move under about 0.1 Å. As bonds stretch, the electrons are solved again from spin-polarised starts, and a lower state is taken. A trial near the threshold then goes back to about where that state became the lower. The energy that it still gains is added to the outward motion of the kicked atoms and their ligands. A trial ends once the leading atom has turned back, or has come clear, with whatever it carries, by 2.5 Å more than the covalent radii's sum and at least 4 Å, or by 0.8 Å less once it's over the whole slab and pulled by under 0.2 eV/Å. One that does neither in 1.6 ps or 700 steps, or that nears the slab's next image, counts as not leaving. One that is clear counts as leaving if it has energy to spare. That is its kinetic energy along the normal, less the binding that remains and the numerical drift of the total energy, of which a hot molecule, or one with atoms that weren't kicked, is charged only its rise's share. The binding comes from the slab and the fragment calculated apart, each neutral and as it stands. Kicks are tried until one that takes it off and one that doesn't lie within 6%. That assumes that a stronger kick never does less, which can fail where the atom runs into others or can take them with it. Where that seemed likely, a weaker kick was tried too.", "limits": "This is one site and one direction, and counts only the first flight. What leaves is taken to be neutral, and the electrons stay in their lowest state that was found. Their total spin is free to change, which a real flight may be too quick for, and would then cost more. There are no vibrations, which would spread the threshold, and no spin–orbit coupling, which would lower it for a heavy open-shell atom. It isn't the ion energy at which sputtering begins, since an ion passes on only part of its energy, and that has to be turned outwards.", "check_against_measurements": "Three thresholds in r²SCAN were checked against electron-beam damage. A threshold's largest part is the energy to free an atom, which was checked by 24 elements' cohesive energies, without zero-point or spin–orbit terms. In r²SCAN those are a mean of 0.36 eV (6%) off, and the differences between elements 0.51 eV (25%), of which 94% have the right sign. The three thresholds meet the marks that were set beforehand, and those differences miss theirs, of 20%. Neither check has a surface of this sort, so it's unchecked.", "slab": "Ga₁₂In₁₂Zn₁₂F₆H₂₀O₅₅, over 116 Å². The slab was cut from a glass that the learned potential PET-MAD-S 1.6 quenched from the melt, and that r²SCAN+rVV10 relaxed to zero stress. Its lower part is held, and carries three split water molecules. That potential placed the water, and annealed the slab, and r²SCAN+rVV10 then chose among several forms. This is one patch of 1.2 nm² of one glass, whose sites differ from each other and from other patches'. All that, and any count in its name, describes the surface as it was first made. A further search with nothing added, on learned potentials and then in DFT, found a rearranged form, which is the start here. Its energy against the first, in eV a cell, is -0.44 in r²SCAN+rVV10, -0.20 in RPBE and -0.43 in rev-vdW-DF2. Back bonds broken: 3 Ga–O, 2 In–O and 1 Zn–O. New ones: 2 In–O, 1 Ga–O and 1 Zn–O. A real surface needn't have this form. The modified layer is the lowest, in r²SCAN+rVV10 in our DFT code, of those that learned potentials proposed after 8,119 trial structures. A plasma leaves a layer that is less ordered, and often thicker. Its lattice is r²SCAN+rVV10's, from our DFT code. Its free atoms were relaxed in r²SCAN in VASP, to a largest force of 0.04 eV/Å.", "threshold_in_r²SCAN": {"eV": 6.25, "between_eV": [6.05, 6.383], "found": "where the spare energy vanishes, by interpolation", "the_F_leaves_just_above_it_as": "F", "ratio_to_the_frozen_removal_energy": 1.03}, "doubts": ["Some of these results are doubtful; see the notes after them."], "the_kicked_atoms": {"about": "In r²SCAN, before the kick. Bonds are judged by distance, up to 1.25 times the covalent radii's sum, but none is counted between a compound's cations, and only one for an H on a non-metal. Bader's charges scatter by about 0.1 e between like atoms.", "kicked_mass_Da": 19.0, "depth_of_the_F_under_the_highest_atom_Å": 0.69, "bonds_to_the_rest_Å": {"F–Zn": [2.03]}, "Bader_charges_e": {"the_kicked_F": -0.79, "mean_of_the_atoms_that_hold_it": {"Zn": 1.41}}, "the_slab's_gap_on_these_k_points_eV": 2.01}, "frozen_removal_energy": {"about": "The energy to take the kicked atoms far away with every atom frozen, theirs and the slab's, as single points on the r²SCAN structure. The slab and the free atoms are each neutral, and each the lowest that a few starting spins led to. The other methods start from r²SCAN's electronic states, and only rVV10 has long-range dispersion. Nothing relaxes, so it's more than a desorption energy.", "eV": {"r²SCAN": 6.06, "r²SCAN+rVV10": 6.1, "PBEsol": 6.06, "RPBE": 5.46, "HSE06": 5.97}, "the_methods": "agree that it costs energy", "spread_eV": 0.64, "spread_%_of_r²SCAN's": 10.6, "moments_in_r²SCAN_μB": {"free F": 1, "the slab that is left": 0.86}}, "trials_in_r²SCAN": [{"kick_eV": 6.05, "outcome": "F comes clear, but would fall back", "after_fs": 80, "steps_calculated": 57, "highest_rise_Å": 4.35, "kinetic_energy_along_the_normal_eV": 1.28, "binding_that_remains_eV": 1.53, "spare_eV": -0.24, "gained_by_changes_of_spin_state_eV": 0.02, "drift_of_the_total_energy_%_of_the_kick": -0.2}, {"kick_eV": 6.383, "outcome": "F leaves", "after_fs": 81, "steps_calculated": 58, "highest_rise_Å": 4.58, "kinetic_energy_along_the_normal_eV": 1.56, "binding_that_remains_eV": 1.42, "spare_eV": 0.15, "gained_by_changes_of_spin_state_eV": 0.01, "drift_of_the_total_energy_%_of_the_kick": -0.2}, {"kick_eV": 8.783, "outcome": "F leaves", "after_fs": 69, "steps_calculated": 58, "highest_rise_Å": 5.16, "kinetic_energy_along_the_normal_eV": 3.94, "binding_that_remains_eV": 1.33, "spare_eV": 2.63, "gained_by_changes_of_spin_state_eV": 0.02, "drift_of_the_total_energy_%_of_the_kick": -0.2}], "the_slowest_flight_that_left": {"about": "In r²SCAN, after the kick of 6.383 eV. The rise, the kinetic energy and the pull are along the normal, for the centre of mass of the kicked atoms with any ligands that hung on them, less any that have broken away. Their moment is that within the PAW spheres, which hold only part of it.", "columns": ["fs", "rise_Å", "kinetic_energy_eV", "the_cell's_potential_energy_eV", "pull_back_eV_per_Å", "moment_μB"], "rows": [[6.78, 0.54, 5.9, 0.44, 1.35, 0.0], [13.95, 1.08, 5.15, 0.97, 1.39, 0.0], [20.32, 1.52, 4.58, 1.51, 1.22, 0.0], [28.45, 2.06, 3.89, 2.17, 1.41, 0.0], [37.25, 2.58, 3.13, 2.77, 1.46, 0.0], [46.25, 3.06, 2.52, 3.23, 1.07, 0.21], [56.75, 3.56, 2.04, 3.55, 0.82, 0.28], [67.25, 4.02, 1.76, 3.77, 0.55, 0.34], [79.25, 4.52, 1.57, 3.99, 0.28, 0.4]], "hardest_pull_eV_per_Å": 1.49, "at_a_rise_of_Å": 2.41, "as_F_comes_clear": {"angle_from_the_normal_deg": 22, "kinetic_energy_of_its_sideways_motion_eV": 0.25, "kinetic_energy_of_the_slab_eV": 0.54, "largest_move_of_an_atom_of_the_slab_Å": 1.57}}, "least_energy_of_a_particle_that_could_give_the_kick": {"about": "By the kinematics of one elastic head-on collision, from the r²SCAN threshold. They hold only for one direct hit from behind the atom, as by an electron that has crossed a thin foil, and aren't thresholds for a plasma's ions.", "an_ion_eV": {"He": 10.9, "Ne": 6.26, "Ar": 7.16, "Kr": 10.4, "Xe": 14.2}, "an_electron_keV": 51.5}, "tests_of_the_method": {"The frozen removal energy in r²SCAN on a shifted 2×2 mesh": {"eV": 6.32, "difference_eV": 0.26, "difference_%": 4.2}}, "structure": {"about": "In Å, with atoms counted from 0.", "cell": [[10.829, 0.0, 0.0], [0.318, 10.751, 0.0], [0.0, 0.0, 26.8]], "symbols": ["O", "O", "Zn", "Zn", "O", "In", "In", "O", "O", "O", "Zn", "O", "O", "In", "Ga", "Ga", "O", "O", "O", "O", "O", "Zn", "O", "In", "In", "O", "O", "O", "O", "In", "O", "In", "Zn", "O", "Ga", "Zn", "In", "O", "Zn", "O", "O", "H", "H", "O", "H", "H", "O", "H", "H", "In", "O", "O", "O", "O", "Ga", "O", "O", "Zn", "O", "O", "Ga", "O", "O", "O", "Ga", "Ga", "In", "Zn", "Zn", "In", "In", "Ga", "O", "O", "O", "Ga", "O", "O", "Zn", "Zn", "O", "O", "O", "O", "Ga", "Ga", "Ga", "O", "O", "O", "O", "O", "O", "O", "O", "O", "O", "H", "H", "H", "F", "H", "F", "H", "F", "H", "H", "H", "H", "H", "H", "F", "F", "H", "H", "F", "H"], "positions": [[8.868, 9.608, 3.05], [4.489, 2.702, 5.114], [3.717, 7.121, 3.902], [6.086, 3.032, 4.03], [6.423, 4.947, 3.963], [3.377, 4.463, 5.578], [2.622, 1.39, 5.402], [1.716, 3.176, 5.243], [3.888, 10.652, 4.162], [0.259, 7.92, 5.051], [0.766, 6.134, 4.088], [2.601, 5.678, 4.016], [10.501, 5.272, 5.447], [7.698, 0.346, 4.124], [4.83, 9.322, 5.173], [9.493, 8.29, 4.071], [5.386, 7.717, 4.442], [3.435, 8.628, 6.243], [8.09, 4.944, 6.619], [6.345, 10.305, 5.376], [8.415, 7.617, 5.45], [1.709, 9.127, 5.236], [9.246, 10.39, 5.787], [6.727, 6.307, 5.645], [10.23, 7.105, 6.838], [7.258, 2.042, 5.269], [2.184, 5.177, 7.183], [3.678, 0.929, 7.12], [9.913, 2.411, 6.734], [0.573, 3.853, 6.89], [4.987, 5.459, 6.582], [7.68, 9.351, 6.783], [4.381, 7.154, 7.381], [0.994, 0.127, 5.881], [10.218, 0.599, 6.681], [8.079, 2.971, 6.749], [5.629, 1.426, 6.6], [6.286, 7.765, 7.385], [2.419, 8.978, 7.968], [6.467, 2.804, 7.964], [10.09, 6.826, 2.95], [9.985, 6.903, 2.0], [9.552, 5.044, 5.396], [6.706, 1.677, 2.732], [6.159, 1.301, 2.038], [6.772, 5.285, 3.134], [2.513, 8.651, 3.381], [1.832, 8.44, 2.737], [3.297, 10.146, 3.561], [2.254, 5.5, 9.245], [0.593, 8.48, 7.822], [3.349, 7.449, 8.943], [10.399, 5.433, 8.203], [7.053, 5.74, 9.172], [10.296, 9.266, 9.092], [8.785, 8.322, 8.383], [6.547, 0.091, 8.123], [5.675, 4.62, 8.266], [2.822, 10.248, 9.412], [1.516, 2.27, 8.378], [2.977, 1.203, 8.79], [10.003, 0.283, 8.523], [4.512, 1.594, 9.847], [8.69, 3.078, 9.349], [8.721, 4.937, 8.837], [7.147, 7.605, 9.252], [6.817, 1.779, 9.697], [4.179, 8.765, 10.139], [9.161, 0.905, 12.269], [1.524, 2.711, 12.15], [10.559, 2.201, 9.469], [4.744, 4.208, 11.15], [7.884, 7.852, 11.061], [0.094, 1.302, 11.319], [10.221, 6.788, 12.749], [7.941, 4.107, 11.658], [7.711, 0.454, 10.923], [0.968, 4.003, 10.509], [10.809, 8.631, 12.696], [1.575, 10.456, 10.981], [6.37, 3.365, 11.082], [6.079, 9.127, 9.846], [9.147, 5.223, 10.803], [11.084, 9.013, 10.707], [8.413, 6.956, 12.579], [7.267, 9.59, 11.399], [0.036, 5.444, 11.532], [7.411, 5.411, 12.931], [10.11, -1.763, 14.719], [3.479, 3.607, 12.411], [1.333, 6.589, 10.779], [8.737, 2.801, 12.678], [14.823, 8.675, 12.059], [0.316, 4.249, 13.066], [1.501, 1.647, 14.065], [4.121, 4.568, 9.499], [6.137, 9.673, 12.851], [-1.637, -2.097, 14.783], [6.052, -0.547, 8.758], [1.016, 7.526, 10.627], [7.883, 7.874, 14.083], [10.031, -0.778, 14.694], [10.043, 0.791, 14.092], [4.208, 1.301, 10.732], [5.041, 5.756, 12.092], [4.838, 9.087, 12.503], [2.04, 0.851, 13.921], [3.518, 4.261, 13.124], [14.004, 8.982, 12.504], [0.399, 4.708, 13.912], [6.448, 5.622, 12.82], [3.08, 11.796, 11.639], [9.033, 9.705, 12.598], [0.539, 1.285, 14.163], [6.583, 9.2, 13.576], [12.543, 9.628, 12.854], [-1.344, 3.182, 13.173]], "held_atoms": [0, 1, 2, 3, 4, 5, 6, 7, 8, 9, 10, 11, 12, 13, 14, 15, 16, 17, 18, 19, 20, 21, 22, 23, 24, 25, 26, 27, 28, 29, 30, 31, 32, 33, 34, 35, 36, 37, 38, 39, 40, 41, 42, 43, 44, 45, 46, 47, 48], "kicked_atoms": [102], "direction_of_the_kick": [0, 0, 1], "moves_of_over_0.2_Å_by_the_end_of_the_trial_at_6.383_eV": {"Zn 68": [-0.06, 0.06, -0.18], "O 88": [0.1, 0.38, 0.34], "O 94": [-0.67, -0.26, 0.26], "H 97": [0.05, 0.63, 0.38], "H 101": [0.54, -0.81, 1.23], "F 102": [0.78, -0.25, 4.58], "H 106": [-0.94, -0.38, 0.22], "F 112": [0.21, 0.18, 0.29], "H 113": [0.65, 0.29, 1.05]}}, "notes_on_the_results": {"doubts": ["At 6.05 eV much binding remained where the trajectory stopped, 1.53 eV (25% of the kick). That usually means that the fragment still shares charge with the slab, which r²SCAN exaggerates. Any further loss to the slab is neglected.", "At 6.383 eV much binding remained where the trajectory stopped, 1.42 eV (22% of the kick). That usually means that the fragment still shares charge with the slab, which r²SCAN exaggerates. Any further loss to the slab is neglected."]}, "run_times": ["r²SCAN relaxation in VASP (117 atoms): 1,440 s on 32 vCPUs (AMD EPYC).", "single point in VASP (r²SCAN), 7 runs (116 to 117 atoms): 120 to 1,952 s each on 32 vCPUs (AMD EPYC, Intel Xeon).", "single points of a free atom or molecule in VASP, in several spin states (r²SCAN) (1 atoms): 45 s on 16 vCPUs (AMD EPYC).", "a leg of a r²SCAN trajectory in VASP, 13 runs (117 atoms): 2,290 to 5,874 s each on 32 vCPUs (AMD EPYC, Intel Xeon).", "single points in VASP (r²SCAN, r²SCAN+rVV10, PBEsol, RPBE), 2 runs (116 to 117 atoms): 260 to 788 s each on 32 vCPUs (Intel Xeon).", "single points of a free atom or molecule in VASP, in several spin states (r²SCAN, r²SCAN+rVV10, PBEsol, RPBE) (1 atoms): 59 s on 16 vCPUs (AMD EPYC).", "r²SCAN single point in VASP, with Bader's charges by critic2 (117 atoms): 183 s on 32 vCPUs (Intel Xeon).", "single points in VASP (r²SCAN, HSE06), 2 runs (116 to 117 atoms): 823 to 1,576 s each on 32 vCPUs (AMD EPYC).", "single points of a free atom or molecule in VASP, in several spin states (r²SCAN, HSE06) (1 atoms): 47 s on 16 vCPUs (AMD EPYC)."]}